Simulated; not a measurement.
{"reaction": "MnCp(CO)3 → MnCp(CO)2 + CO", "what": "Loss of CO from tricarbonyl(cyclopentadienyl)manganese as a neutral molecule, in the gas", "ligands": {"Cp": "cyclopentadienyl", "CO": "carbonyl"}, "about": "Each species is calculated as one uncharged molecule in vacuum, in its lowest form found, whatever its form in a real solid, liquid or vapour. Molecules are chosen to fill series, and some have never been made.", "series": ["Loss of L from MnCp(CO)2L as a neutral molecule, in the gas"], "method": {"program": "The DFT code, in Gaussian basis sets, with all electrons and scalar relativity (X2C).", "structures": "Shapes, conformers and spins were searched with the learned potential OrbMol-v2. The lowest few of each spin were then relaxed in PBE0-D3(BJ), which also gave the harmonic vibrations. That used x2c-TZVPPall on C and H, and the energies' basis on other atoms.", "energies": "Single points on those structures, each with a search for lower electronic states, in x2c-TZVPPall (quadruple zeta from K on) with added diffuse functions, and with no counterpoise correction. Open shells are unrestricted, and so is a singlet where that lowers it. Each species has the spin that is lowest in ωB97M-V, which is the main method. ωB97M(2) is a double hybrid. Its second-order term can fail badly for a partly filled d shell, above all in the first row.", "CCSD(T)": "On restricted Hartree–Fock orbitals, in x2c-TZVPPall, plus MP2's change on going to x2c-QZVPPall with added diffuse functions. Hf to Hg instead have cc-pwCVTZ-PP and cc-pwCVQZ-PP, with core potentials. The valence is correlated, with any shells just under it, and the rest is frozen. It isn't extrapolated to a complete basis.", "thermal_terms": "An ideal gas at 1 bar, of rigid rotors with PBE0-D3(BJ)'s unscaled harmonic vibrations. The entropy of modes under about 100 cm⁻¹ is damped by Grimme's formula. Only one conformer counts, so entropies and free energies of floppy molecules are rough. All the methods share these terms, and the spin–orbit shift.", "charges_and_bond_orders": "Intrinsic charges and spin populations come from the DFT code's own form of intrinsic atomic orbitals, and bond orders are Wiberg–Mayer indices in similar orbitals.", "spin_orbit_coupling": "Only degenerate radicals' first-order lowering is counted, from their PBE0 orbitals, or for a free atom from the DFT code's built-in PBE atom."}, "check_against_measurements": "On 25 measured binding enthalpies of neutral ligands (mostly CO on transition metals, and amines and ethers on group 13), ωB97M-V is off by a mean of 13 kJ/mol (12%), and misses the marks that were set beforehand. Its changes between like molecules are 52% off, and 23 of the 27 clear ones have the right sign. The other methods' mean errors are PBE0-D3(BJ) 14% (a miss), r²SCAN-D4 17% (a miss), ωB97M(2) 27% (a miss), CCSD(T) 9.9% on 18. CCSD(T)'s leaves out 2 cases with a free Cu atom or opposed spins, withheld by a rule made after this check showed that such values can be far off.", "check_of_the_search": "Of 139 random reactions that were searched again, with 2.5 times the effort and other random starts, 0 of 263 species and 2 of 32 saddles came out over 4 kJ/mol lower. The largest fall in a barrier was 41 kJ/mol (13%). The reaction enthalpies moved by a mean of 0.1 kJ/mol (0.04%). That leaves out 1 whose repeat hadn't ended.", "doubts": ["Some of these results are doubtful; see the notes after them."], "products_less_reactants": {"enthalpy_at_298_K_kJ_per_mol": {"ωB97M-V": 178.3, "PBE0-D3(BJ)": 200.7, "r²SCAN-D4": 238.9, "ωB97M(2)": 310.9, "CCSD(T)": 227.0}, "agreement": "The 5 values agree on its sign. They span 133 kJ/mol, or 74% of ωB97M-V's.", "its_parts_kJ_per_mol": {"ωB97M-V electronic energy": 189.4, "spin–orbit shift": 0.0, "PBE0-D3(BJ) zero-point energy": -16.0, "heating to 298 K": 4.9}, "PBE0-D3(BJ)_entropy_at_298_K_J_per_mol_K": 169, "ωB97M-V_Gibbs_energy_at_1_bar_kJ_per_mol": {"298 K": 128, "500 K": 93, "700 K": 59}, "D3(BJ)_dispersion's_part_of_PBE0's_value_kJ_per_mol": 12.0}, "the_broken_bond_in_PBE0-D3(BJ)": {"ligand": "CO", "distances_Å": {"Mn–C": 1.777}, "bond_order": 1.0, "relaxed_force_constant_N_per_m": 333, "ligand's_intrinsic_charge_e": -0.1, "ligand's_Bader_charge_e": -0.24, "electronic_energy_to_part_the_unrelaxed_fragments_kJ_per_mol": 250, "their_relaxation_afterwards_kJ_per_mol": {"the rest": -36, "the ligand": -3}}, "ceilings_on_the_rate": {"method": "A rough ceiling, as no path was searched: the equilibrium constant, times the rate at which the two products would rejoin if every collision of hard spheres 5 Å across did so, and at most kT/h. A barrier to rejoining, a change of spin or the need to line up makes the real rate lower, perhaps by powers of ten. It's the forward rate alone, in the high-pressure limit, so a small molecule at a reactor's pressure can be far slower, and a surface far faster. The rates aren't checked against measurements, and an error of 10 kJ/mol changes one 8-fold at 300 °C. The methods share their entropies, whose error can be tenfold too, and isn't in the spread.", "200 °C": {"log10_of_the_rate_per_s": {"ωB97M-V": -0.9, "PBE0-D3(BJ)": -3.4, "r²SCAN-D4": -7.6, "ωB97M(2)": -15.5, "CCSD(T)": -6.3}, "spread_across_methods_in_powers_of_ten": 14.6, "in_ωB97M-V": {"set_by": "the products' parting", "ΔH_kJ_per_mol": 178, "log10_of_the_prefactor_of_exp(−ΔH/RT)_per_s": 18.8}}, "300 °C": {"log10_of_the_rate_per_s": {"ωB97M-V": 2.5, "PBE0-D3(BJ)": 0.5, "r²SCAN-D4": -3.0, "ωB97M(2)": -9.6, "CCSD(T)": -1.9}, "spread_across_methods_in_powers_of_ten": 12.1, "in_ωB97M-V": {"set_by": "the products' parting", "ΔH_kJ_per_mol": 178, "log10_of_the_prefactor_of_exp(−ΔH/RT)_per_s": 18.7}}, "400 °C": {"log10_of_the_rate_per_s": {"ωB97M-V": 4.9, "PBE0-D3(BJ)": 3.2, "r²SCAN-D4": 0.2, "ωB97M(2)": -5.4, "CCSD(T)": 1.1}, "spread_across_methods_in_powers_of_ten": 10.3, "in_ωB97M-V": {"set_by": "the products' parting", "ΔH_kJ_per_mol": 177, "log10_of_the_prefactor_of_exp(−ΔH/RT)_per_s": 18.7}}}, "species": [{"species": "MnCp(CO)3", "name": "tricarbonyl(cyclopentadienyl)manganese", "formula": "C8H5MnO3", "spin": "singlet", "spins_tried": ["singlet", "triplet", "quintet"], "starts_relaxed": {"by the learned potential": 38, "by DFT, until clearly higher": 3}, "in_PBE0-D3(BJ)": {"bonds_to_the_centre": [{"ligand": "Cp", "count": 1, "binds": "by 5 of its 5 possible donor atoms", "distances_Å": {"Mn–C": [2.13, 2.132, 2.133, 2.133, 2.134]}, "sum_of_those_bonds'_orders": 1.24, "ligand's_intrinsic_charge_e": -0.26}, {"ligand": "CO", "count": 3, "distances_Å": {"Mn–C": 1.777}, "bond_order": 1.0, "relaxed_force_constant_N_per_m": 333, "ligand's_intrinsic_charge_e": -0.1}], "angles_degrees": {"C–Mn–C": [92, 93], "C–Mn–Cp": [123, 124]}, "centre's_charge_e": {"intrinsic": 0.56, "Bader": 0.95}, "dipole_moment_D": 3.45, "highest_filled_level_eV": -6.88, "orbital_gap_eV": 6.36, "zero_point_energy_kJ_per_mol": 295.2, "entropy_at_298_K_J_per_mol_K": 439, "strongest_harmonic_infrared_bands_[cm⁻¹,km/mol]": [[571, 46], [675, 155], [710, 115], [2064, 2001], [2130, 804]], "atoms_Å": "Mn 0.000 0.000 0.000; C 2.096 0.128 -0.370; C 1.575 1.426 -0.186; C 1.025 1.494 1.126; C 1.211 0.235 1.737; C 1.872 -0.619 0.817; H 2.570 -0.240 -1.267; H 1.589 2.224 -0.911; H 0.550 2.353 1.572; H 0.892 -0.036 2.731; H 2.158 -1.643 0.990; C -1.231 1.111 -0.637; O -2.000 1.857 -1.039; C -1.200 -0.893 0.959; O -1.950 -1.468 1.604; C -0.184 -1.116 -1.371; O -0.267 -1.839 -2.254"}}, {"species": "MnCp(CO)2", "name": "dicarbonyl(cyclopentadienyl)manganese", "formula": "C7H5MnO2", "spin": "triplet", "⟨S²⟩_in_ωB97M-V": 2.038, "spins_tried": ["singlet", "triplet", "quintet"], "electronic_energies_of_other_low_spins_over_this_one_kJ_per_mol": {"broken-symmetry singlet (a mixture of spins, with ⟨S²⟩ = 0.27 in ωB97M-V)": {"ωB97M-V": 22.6, "PBE0-D3(BJ)": 28.7, "r²SCAN-D4": 14.8, "ωB97M(2)": -17.4}}, "starts_relaxed": {"by the learned potential": 78, "by DFT, until clearly higher": 3}, "in_PBE0-D3(BJ)": {"bonds_to_the_centre": [{"ligand": "Cp", "count": 1, "binds": "by 5 of its 5 possible donor atoms", "distances_Å": {"Mn–C": [2.129, 2.13, 2.175, 2.175, 2.177]}, "sum_of_those_bonds'_orders": 1.15, "ligand's_intrinsic_charge_e": -0.43}, {"ligand": "CO", "count": 1, "distances_Å": {"Mn–C": 1.814}, "bond_order": 0.99, "relaxed_force_constant_N_per_m": 247, "ligand's_intrinsic_charge_e": -0.15}, {"ligand": "CO", "count": 1, "distances_Å": {"Mn–C": 1.826}, "bond_order": 0.97, "relaxed_force_constant_N_per_m": 238, "ligand's_intrinsic_charge_e": -0.15}], "angles_degrees": {"C–Mn–C": [102], "C–Mn–Cp": [128, 129]}, "centre's_charge_e": {"intrinsic": 0.73, "Bader": 0.96}, "centre's_intrinsic_spin_population": 1.99, "dipole_moment_D": 2.12, "highest_filled_level_eV": -5.94, "orbital_gap_eV": 3.37, "zero_point_energy_kJ_per_mol": 265.8, "entropy_at_298_K_J_per_mol_K": 411, "strongest_harmonic_infrared_bands_[cm⁻¹,km/mol]": [[560, 95], [634, 60], [828, 60], [2018, 1912], [2112, 825]], "atoms_Å": "Mn 0.000 0.000 0.000; C -0.687 -1.581 1.326; C 0.251 -2.077 0.394; C 1.490 -1.394 0.613; C 1.300 -0.486 1.677; C -0.050 -0.577 2.096; H -1.722 -1.875 1.408; H 0.080 -2.856 -0.333; H 2.410 -1.571 0.079; H 2.036 0.197 2.072; H -0.509 0.004 2.881; C 0.334 -0.009 -1.783; O 0.580 -0.080 -2.898; C -0.917 1.564 0.215; O -1.496 2.531 0.409"}}, {"species": "CO", "name": "carbon monoxide", "formula": "CO", "smiles": "[C-]#[O+]", "spin": "singlet"}], "notes_on_the_results": {"doubts": ["ωB97M-V's reaction energy is 49 kJ/mol below CCSD(T)'s 238 (both electronic), so the main value is unsure.", "The reaction energy by ωB97M(2) lies 72 kJ/mol outside the range of ωB97M-V, PBE0-D3(BJ) and r²SCAN-D4. Either side may be wrong, as where one determinant describes a species badly.", "The methods disagree on the spin of MnCp(CO)2: the broken-symmetry singlet (a mixture of spins, with ⟨S²⟩ = 0.27 in ωB97M-V) is lower in ωB97M(2). Every value is for the triplet."]}, "run_times": ["search over shapes, conformers and spins, with the learned potential OrbMol-v2, 3 runs (2 to 17 atoms): 11 to 257 s each on 4 vCPUs (AMD EPYC, Intel Xeon).", "PBE0-D3(BJ) relaxations and vibrations, in the DFT code, 2 runs (15 to 17 atoms): 886 to 1,215 s each on 8 vCPUs (AMD EPYC).", "single points in four functionals, with PBE0's charges and bond orders, in the DFT code, 3 runs (15 to 17 atoms): 283 to 464 s each on 8 vCPUs (AMD EPYC).", "PBE0-D3(BJ) relaxations and vibrations, in the DFT code (2 atoms): 6 s on 4 vCPUs (AMD EPYC).", "single points in four functionals, with PBE0's charges and bond orders, in the DFT code (2 atoms): 9 s on 4 vCPUs (AMD EPYC).", "CCSD(T) in a triple-zeta basis, and MP2 in a quadruple-zeta one, in the DFT code (17 atoms): 850 s on 32 vCPUs (AMD EPYC).", "CCSD(T) in a triple-zeta basis, and MP2 in a quadruple-zeta one, in the DFT code (15 atoms): 142 s on one H200.", "CCSD(T) in a triple-zeta basis, and MP2 in a quadruple-zeta one, in the DFT code (2 atoms): 3 s on 4 vCPUs (AMD EPYC).", "PBE0-D3(BJ) single points of the two unrelaxed fragments, in the DFT code (15 atoms): 34 s on 8 vCPUs (AMD EPYC)."]}